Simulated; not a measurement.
{"title": "Selective deposition: the packing of a layer of NMe₃ [trimethylamine] on bare TiN(100)", "series": [{"series": "Selective deposition: a layer of NMe₃ [trimethylamine] on each surface", "what_changes": "the surface"}, {"series": "Selective deposition: a layer of each inhibitor on bare TiN(100)", "what_changes": "the inhibitor"}], "layer": "a layer of C₃H₈N from NMe₃, held by C–Ti and N–Ti bonds", "equation": "NMe₃ → C₃H₈N* + ½ H₂", "notation": "A star marks what is bound to the surface.", "method": {"slab": "The slab was cut from the bulk crystal, with 4 atomic layers. The lowest 2 are held at the bulk's places. Its pattern was then repeated in a wider cell. For this record DFT relaxed all but the 80 held atoms of the slab's 160 (Ti₈₀N₈₀), in a periodic cell of 13.36 by 13.36 Å at 90° (1.78 nm²) that is 22.5 Å high.", "dft": "Plane-wave PAW DFT, with a cutoff of 510 eV (around which the plane waves fade out), a 2×2 mesh of k-points shifted from Γ by 0.5 and 0.5 of a step, Gaussian smearing of 0.2 eV and a dipole correction. Each gas is one molecule in a box, at the same cutoff. Structures were converged on r²SCAN+rVV10's own forces, nearly always to 0.04 eV/Å, and to 0.1 unless a doubt says otherwise, by our optimiser, in which a learned potential only chooses the next point. Each energy is then a single point with a search for lower electronic states, magnetic ones included. The values in optB88-vdW, rev-vdW-DF2 and RPBE are such single points on r²SCAN+rVV10's structures, and not those methods' own minima or saddles. RPBE has no dispersion term, so can put a state that dispersion binds, as it does a large adsorbed molecule, far too high.", "form": "Its form is the product of a first reaction on the clean face: scission of one of its C–H bonds on the face's metal atoms. The hydrogen that it leaves on the face is taken to go as H₂, with no barrier calculated. The fragment may well go on to lose more, which this layer leaves out.", "search": "Molecules were added one at a time, from 597 starts in all, which the potential PET-MAD (PET-MAD-S 1.6, learned from r²SCAN without spin), with D3(BJ) added, relaxed and ranked. The molecules could change their sites, and evenly spaced starts were tried too. The best were also annealed from 450 K with a second learned potential. At each listed coverage DFT took a few steps from the best few of each search, and relaxed the lowest. A lower packing may exist."}, "known_errors": ["This method's transition states missed our check against measurements: r²SCAN+rVV10 put 18 of 19, mostly of small molecules on silicon and metals, lower against the gas than experiments do, and was off by 0.38 eV on average (76% of their mean size, or 3.7 decades in a rate at 250 °C), and rev-vdW-DF2 by 0.30 eV (59%). A second check judged r²SCAN+rVV10's mean errors by pass marks that we fixed beforehand. Its measurements are mostly of small molecules, and its desorptions mostly of weakly bound ones, near 200 K. The 55 free-energy barriers to desorption from metals were 22% off, mostly too high, which passes, but is no better than guessing one value for all (rev-vdW-DF2 was 30% off, mostly too low, and misses). Without Au and Ag r²SCAN+rVV10's error is 32%, which would miss. The 31 on bare oxides and graphite were 18% off, which passes (rev-vdW-DF2 was 29% off, and misses). The 20 prefactors of desorption were 1.5 decades off, mostly too high, which only just passes, but is no better than guessing one value for all. The 16 free-energy barriers to a first reaction on metals were 26% off, mostly too low, which misses (rev-vdW-DF2 was 26% off, mostly too low, and misses). The 14 free-energy barriers to a layer's decomposition on metals were 51% off, mostly too high, which misses, and is no better than guessing one value for all (rev-vdW-DF2 was 50% off, and misses). The worst was four times too high, in a perfect layer that left its fragments no free site, and 3 more layers gave no value. The 10 chances that a precursor reacts at a collision were 4.2 decades off, too high in 8, which misses, and is no better than guessing one value for all (rev-vdW-DF2 was 4.0 decades off, too high in 8, and misses). About half of those references are our estimates from the dose that saturates a face, whereas the calculation is for its best site. The 12 chances that H₂ or CH₄ reacts at a collision with a metal were 1.6 decades off, too high in 12, which passes (rev-vdW-DF2 was 1.0 decades off, too high in 10, and passes). The 43 full layers' densities were 27% off, which misses. On metals the outcome was right for 42 of 43 molecules that react on heating, and 18 of 27 that leave whole, which misses. Another 5 of its slowest cases hadn't ended. No rate was checked for a precursor of Mo, Ru or Hf, on a native oxide, or for any precursor on a layer.", "Of 30 random early layers that were searched again, twice as hard and from another seed, 28 (nine on conductors) were compared in r²SCAN+rVV10, as the other two had since been given another form. The full layer's count changed in 10 (36%), by one molecule in seven and by two in three, so its density is rough. At the same coverage the mean energy of adding moved by 0.05 eV on average (4% of its mean size), either way. The first molecule's moved by over 0.1 eV in five, and by 0.69 eV (32%) at most.", "Every molecule takes one form, that of the first on the clean face, and counts only if it lies about as close to the face as that. Later reactions, such as further bonds to the face or cross-links, are left out, as are the barriers to adding each molecule. The cell holds a whole number of molecules, so the density comes in steps of 0.56 per nm². A real layer has disorder and gaps that so small a cell can't show.", "Energies are electronic ones, extrapolated to no smearing, with no zero-point, thermal or entropy terms and no spin–orbit coupling. They hold for this slab and coverage, and the slab's size wasn't varied for this case.", "These are calculated steps on ideal slabs, and no forecast of whether or where a film grows, even where the methods agree. A rule that we built on such steps called 22 of 50 published cases of selective deposition rightly (44%), where always saying “no selectivity” gets 25."], "doubts": ["Some of these results are doubtful; see the notes after them."], "coverages": {"about": "An energy of adding is the equation's, for each molecule that was added since the row before, and is negative where that is favourable. Heights are those of each molecule's top atom above the clean face's four highest heavy atoms. The hidden share and the widest opening (a circle's diameter) are of the molecules' van der Waals spheres, seen from straight above. The spacing is the mean distance to the nearest molecule's foot. Charges are Bader's, for each molecule's largest fragment. All but the energies are r²SCAN+rVV10's.", "in_order": [{"molecules": 0, "per_nm2": 0.0, "dipole_e_Å": -0.25, "work_function_eV": 2.81}, {"molecules": 1, "per_nm2": 0.6, "energy_of_adding_eV": {"r²SCAN+rVV10": -0.42, "rev-vdW-DF2": -0.22, "optB88-vdW": -0.37, "RPBE": 0.84}, "bonds_to_the_face": {"C–Ti": {"for_each_molecule": 1.0, "mean_Å": 2.22}, "N–Ti": {"for_each_molecule": 1.0, "mean_Å": 2.34}}, "heights_Å": [3.9], "spacing_Å": 13.4, "hidden_share": 0.16, "widest_opening_Å": 12.4, "charge_e": -0.54, "dipole_e_Å": -0.2, "work_function_eV": 2.75}, {"molecules": 2, "per_nm2": 1.1, "bonds_to_the_face": {"C–Ti": {"for_each_molecule": 1.0, "mean_Å": 2.23}, "N–Ti": {"for_each_molecule": 1.0, "mean_Å": 2.33}}, "heights_Å": [3.9, 3.9], "spacing_Å": 6.0, "hidden_share": 0.32, "widest_opening_Å": 7.8, "charge_e": -0.55, "dipole_e_Å": -0.16, "work_function_eV": 2.7}, {"molecules": 3, "per_nm2": 1.7, "bonds_to_the_face": {"C–Ti": {"for_each_molecule": 1.0, "mean_Å": 2.23}, "N–Ti": {"for_each_molecule": 1.0, "mean_Å": 2.34}}, "heights_Å": [3.9, 3.9, 3.9], "spacing_Å": 6.0, "hidden_share": 0.48, "widest_opening_Å": 7.2, "charge_e": -0.55, "dipole_e_Å": -0.12, "work_function_eV": 2.66}, {"molecules": 4, "per_nm2": 2.2, "bonds_to_the_face": {"C–Ti": {"for_each_molecule": 1.0, "mean_Å": 2.23}, "N–Ti": {"for_each_molecule": 1.0, "mean_Å": 2.34}}, "heights_Å": [3.9, 3.9, 3.9, 3.9], "spacing_Å": 6.0, "hidden_share": 0.64, "widest_opening_Å": 5.2, "charge_e": -0.55, "dipole_e_Å": -0.09, "work_function_eV": 2.63}, {"molecules": 5, "per_nm2": 2.8, "is": "the full layer", "bonds_to_the_face": {"C–Ti": {"for_each_molecule": 1.0, "mean_Å": 2.23}, "N–Ti": {"for_each_molecule": 1.0, "mean_Å": 2.36}}, "heights_Å": [3.9, 3.9, 4.0, 4.1, 4.1], "spacing_Å": 5.9, "hidden_share": 0.78, "widest_opening_Å": 2.3, "charge_e": -0.55, "dipole_e_Å": -0.11, "work_function_eV": 2.64}, {"molecules": 6, "per_nm2": 3.4, "is": "one more than the full layer", "bonds_to_the_face": {"C–Ti": {"for_each_molecule": 1.0, "mean_Å": 2.21}, "N–Ti": {"for_each_molecule": 0.8, "mean_Å": 2.38}}, "heights_Å": [3.9, 4.0, 4.0, 4.0, 4.2, 5.4], "spacing_Å": 4.5, "hidden_share": 0.87, "widest_opening_Å": 2.0, "charge_e": -0.54, "dipole_e_Å": -0.29, "work_function_eV": 2.8}]}, "full_layer": {"criterion": "By our own criterion the layer is full once further molecules would each gain over 0.5 eV less than the first, on average. That is the least limit that we use.", "molecules": 5, "per_nm2": 2.8, "count_by_each_method_among_the_listed_coverages": {"r²SCAN+rVV10": 5, "rev-vdW-DF2": 5, "optB88-vdW": 5, "RPBE": 5}}, "values": [{"quantity": "the energy of adding the first molecule", "eV": {"r²SCAN+rVV10": -0.42, "rev-vdW-DF2": -0.22, "optB88-vdW": -0.37, "RPBE": 0.84}, "agreement": "The slab's 3 methods with dispersion agree on the sign, and span 0.20 eV, or 48% of r²SCAN+rVV10's value. RPBE, without dispersion, has the opposite sign to r²SCAN+rVV10."}, {"quantity": "the mean energy of adding a molecule, up to the full layer", "eV": {"r²SCAN+rVV10": -0.46, "rev-vdW-DF2": -0.26, "optB88-vdW": -0.45, "RPBE": 0.9}, "agreement": "The slab's 3 methods with dispersion agree on the sign, and span 0.20 eV, or 43% of r²SCAN+rVV10's value. RPBE, without dispersion, has the opposite sign to r²SCAN+rVV10."}], "notes": ["On a 3×3 mesh of k-points, r²SCAN+rVV10 moves the first molecule's energy by -0.04 eV (10%).", "On a 3×3 mesh of k-points, r²SCAN+rVV10 moves the full layer's mean energy by -0.04 eV (10%).", "optB88-vdW's values are less sure, since the program warned of the cell with 1 molecule, the cell with 2 molecules, the cell with 3 molecules, the cell with 4 molecules, the cell with 5 molecules, the cell with 6 molecules and the layer with a hole (density in vacuum).", "rev-vdW-DF2's values are less sure, since the program warned of the cell with 1 molecule, the cell with 2 molecules, the cell with 3 molecules, the cell with 4 molecules, the cell with 5 molecules, the cell with 6 molecules and the layer with a hole (density in vacuum).", "RPBE's values are less sure, since the program warned of the cell with 1 molecule, the cell with 2 molecules, the cell with 3 molecules, the cell with 4 molecules, the cell with 5 molecules, the cell with 6 molecules and the layer with a hole (density in vacuum)."], "structure": {"about": "The full layer as r²SCAN+rVV10 relaxed it, in Å, without the hydrogens on carbon. The vacuum lies along +z.", "cell_in_the_plane": [[13.36, 0.0], [0.0, 13.36]], "molecules": ["C 4.76 2.45 14.55; N 3.51 1.60 14.63; C 3.86 0.29 15.19; C 2.53 2.23 15.52", "C 10.03 5.01 14.56; N 8.66 4.35 14.57; C 8.71 3.06 15.27; C 7.68 5.20 15.25", "C 6.01 9.70 14.55; N 7.39 10.34 14.57; C 7.37 11.61 15.29; C 8.36 9.46 15.24", "C 2.00 7.71 14.55; N 0.62 7.07 14.57; C 0.65 5.79 15.30; C -0.35 7.95 15.23", "C -2.07 -1.14 14.54; N -0.80 -0.33 14.62; C -1.11 0.98 15.22; C 0.19 -1.01 15.45"], "atoms_of_the_face_that_they_are_bonded_to": "Ti -0.02 -0.01 12.36; Ti 2.70 1.35 12.36; Ti 0.01 6.69 12.35; Ti 2.66 8.02 12.45; Ti 5.35 9.35 12.45; Ti 8.00 10.68 12.35; Ti 10.67 12.03 12.42; Ti 5.37 2.67 12.42; Ti 8.03 4.02 12.35; Ti 10.68 5.34 12.44"}, "notes_on_the_results": {"doubts": ["By r²SCAN+rVV10 this form wouldn't be taken up in 100 s at 100 Pa and then stay for a second, between 100 and 300 °C, so the layer may not form.", "The program warned of the cell with 1 molecule (density in vacuum).", "The program warned of the cell with 2 molecules (density in vacuum).", "The program warned of the cell with 3 molecules (density in vacuum).", "The program warned of the cell with 4 molecules (density in vacuum).", "The program warned of the cell with 5 molecules (density in vacuum).", "The program warned of the cell with 6 molecules (density in vacuum)."]}, "run_times": ["search for a layer's packing with the learned potential PET-MAD and D3(BJ), 8 runs (172 to 256 atoms): 251 to 1,462 s each on 32 vCPUs (AMD EPYC, Intel Xeon).", "r²SCAN+rVV10 relaxation, with the learned potential PET-MAD choosing the steps, 3 runs (160 to 208 atoms): 98 to 883 s each on 16 vCPUs (AMD EPYC, Intel Xeon).", "r²SCAN+rVV10 single point, with a search for lower electronic states, 9 runs (160 to 232 atoms): 653 to 2,192 s each on 16 vCPUs (AMD EPYC, Intel Xeon).", "anneals by molecular dynamics, and relaxations with a learned potential, and not DFT, 6 runs (172 to 232 atoms): 109 to 193 s each on one shared H100.", "r²SCAN+rVV10 start of a relaxation, with the learned potential PET-MAD choosing the steps, 30 runs (172 to 232 atoms): 111 to 716 s each on 16 vCPUs (AMD EPYC, Intel Xeon).", "r²SCAN+rVV10 relaxation of a molecule in the DFT code, with the learned potential PET-MAD choosing the steps, 2 runs (2 to 13 atoms): 13 to 52 s each on 8 vCPUs (AMD EPYC, Intel Xeon).", "r²SCAN+rVV10 single point of a molecule in the DFT code, with a search for lower electronic states, 2 runs (2 to 13 atoms): 14 to 59 s each on 8 vCPUs (AMD EPYC, Intel Xeon).", "search for a layer's weakest molecule with the learned potential PET-MAD and D3(BJ) (220 atoms): 112 s on 16 vCPUs (AMD EPYC).", "rev-vdW-DF2 single point, with a search for lower electronic states, 7 runs (160 to 232 atoms): 271 to 807 s each on 16 vCPUs (AMD EPYC, Intel Xeon).", "optB88-vdW single point, with a search for lower electronic states, 7 runs (160 to 232 atoms): 376 to 1,274 s each on 16 vCPUs (AMD EPYC, Intel Xeon).", "RPBE single point, with a search for lower electronic states, 7 runs (160 to 232 atoms): 265 to 1,133 s each on 16 vCPUs (AMD EPYC, Intel Xeon).", "rev-vdW-DF2 single point of a molecule in the DFT code, with a search for lower electronic states, 2 runs (2 to 13 atoms): 14 s each on 8 vCPUs (AMD EPYC).", "optB88-vdW single point of a molecule in the DFT code, with a search for lower electronic states, 2 runs (2 to 13 atoms): 14 s each on 8 vCPUs (AMD EPYC).", "RPBE single point of a molecule in the DFT code, with a search for lower electronic states, 2 runs (2 to 13 atoms): 7 to 8 s each on 8 vCPUs (AMD EPYC).", "r²SCAN+rVV10 single point, with a search for lower electronic states, 3 runs (160 to 220 atoms): 613 to 851 s each on 32 vCPUs (AMD EPYC)."]}